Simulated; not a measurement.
{"formula": "Ce2Pd3Si3", "space_group": "Pmmn", "property": "a calculation that gave no result", "of": {"calculation": "a calculation under pressure"}, "method": {"name": "a calculation under pressure, for the crystal as relaxed in r²SCAN", "program": "The DFT code for the ground state"}, "notes": ["The remaining notes are on the crystal's structure and ground state.", "r²SCAN leaves the 4f electron of trivalent Ce at the Fermi level, which can make an insulator a metal. A partly filled 4f shell has several states in r²SCAN, and a calculation can end in one that is up to 0.1 eV per atom above the lowest.", "r²SCAN can give a metal moments that are too large, or that the real one lacks, and can choose the wrong order."], "structure": {"origin_choice": 2, "cell": {"a": 4.236, "b": 4.188, "c": 17.288}, "sites": [["Ce", "2a", 0.25, 0.25, 0.1475], ["Ce", "2b", 0.25, 0.75, 0.6455], ["Pd", "2a", 0.25, 0.25, 0.5027], ["Pd", "2a", 0.25, 0.25, 0.7846], ["Pd", "2b", 0.25, 0.75, 0.9978], ["Si", "2a", 0.25, 0.25, 0.9254], ["Si", "2b", 0.25, 0.75, 0.2878], ["Si", "2b", 0.25, 0.75, 0.4255]], "relaxed_in": "r²SCAN", "starting_structure": "a calculated one from the Open Quantum Materials Database"}, "ground_state": {"method": "r²SCAN", "program": "dft", "energy_above_hull_meV_per_atom": 0, "magnetic_order": "antiferromagnetic"}, "notes_on_the_results": {"notes": ["It was stopped before it finished."]}, "run_times": {"this_calculation": ["r²SCAN relaxation in a fixed cell, with its SCF unconverged, 9 runs (32 atoms, 144 k-points, spin-polarised): 20 to 38 min each on 16 vCPUs (AMD EPYC), summing to 3.7 h.", "r²SCAN relaxation in a fixed cell, 7 runs (32 atoms, 144 k-points, spin-polarised): from 3.5 h (3 steps) to 4.6 h (4 steps) on 32 vCPUs (Intel Xeon), summing to 28 h.", "r²SCAN relaxation in a fixed cell, out of memory, 2 runs (32 atoms, 144 k-points, spin-polarised): 5 to 6 s each on 32 vCPUs.", "Together these used 958 vCPU-hours."]}}